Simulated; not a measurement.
{"material": "MoIr₃ on SiGe(110)", "family": "metallic compounds on silicon and germanium", "design": {"semiconductor": "SiGe", "face": "(110)", "contact": "MoIr3"}, "name": "MoIr₃ on SiGe(110)", "semiconductor": "SiGe", "semiconductor_face": "(110)", "contact": "MoIr3", "contact_structure": "relaxed from COD 1523680", "contact_space_group": "P6_3/mmc", "spin": "none, so any magnetic order is left out", "terminating_element": null, "segregated_element": null, "method": "Periodic cells of alternating semiconductor and contact, each with two interfaces and its own orientation of the contact, which takes the strain. The learned potential PET-MAD chose each cell's endings and arrangement. Our DFT code then relaxed all but the semiconductor's middle in r²SCAN (PAW, 480 eV). A barrier joins r²SCAN's Fermi level to the bulk's HSE06 band edges through the electrostatic potential in that middle, with spin–orbit coupling in the valence edge. It and the interface energy are means of the cell's two interfaces. The interface energy is against the bulk semiconductor and the strained contact, whose strain energy is the learned potential's, at the chemical potentials given, and against the pure element for any added atoms. A relaxation has settled once its forces are under 0.12 eV/Å and the next step promises under 0.03 eV, or once they are under 0.35 eV/Å and two steps have gained under 0.03 eV.", "check_against_measurements": {"summary": "This method failed its comparison with measurements on such contacts. Against published barriers of 12 compound contacts on Si and Ge, half of them sputtered nitrides and most with one reading, it was 0.30 eV off (root mean square). The difference between two contacts was 0.36 eV off, which is worse than the 0.26 eV of predicting none, and had the right sign in only 7 of 18 pairs that differ by 0.2 eV or more. Three of the nitrides, including the worst miss, had an amorphous layer at the interface, which the calculation lacks, but it fails without them too. SiGe and interface energies are unchecked. So these values are this method's, and aren't known to be a real contact's.", "properties": {}}, "notes": ["every interface is clean and at 0 K; the search lets the outer 3 to 4 Å of each crystal mix, which for a reactive metal can take up most or all of the contact, as that may be only 11 Å thick", "the search is short and can miss the lowest arrangement, and the barriers have no image lowering or band bending", "the k-mesh is shifted to leave out the zone's centre, so states at a band's very edge aren't sampled; a negative barrier means that the Fermi level lies in the band, and its size is rough", "VASP supplied the band edges' small steps from the k-mesh to the true extrema, and the spin–orbit shift", "SiGe is an ordered crystal, which stands for the alloy with equal parts"], "caution": "Some of these results are doubtful; see the notes after them.", "electron_barrier_eV": 0.55, "hole_barrier_eV": 0.49, "hse06_band_gap_eV": 1.03, "interface_energy_J_per_m2": 0.98, "values_are": "means over the cells", "cells_without_a_result": 0, "barrier_standard_error_eV": 0.1, "barrier_standard_error_is": "from these cells' scatter", "chemical_potentials_against_the_elements_eV": {"Si": 0.01, "Ge": 0.01, "Mo": -0.73, "Ir": -0.23}, "cells": [{"contact_face": "(20-21)", "contact_strains_percent": [0.8, -1.9], "area_angstrom2": 108.7, "formula": "Ge66Ir76Mo23Si64", "electron_barrier_eV": 0.65, "hole_barrier_eV": 0.39, "interface_energy_J_per_m2": 0.81, "k_mesh": [6, 2, 1], "largest_force_eV_per_angstrom": 0.086, "relaxation_settled": true, "thickest_mixed_layer_angstrom": 3.5, "contact_atoms": 99, "contact_atoms_over_3.6_angstrom_from_the_semiconductors": 53, "structure_from_the_learned_potential": {"lattice_angstrom": [[0.0, 5.545, 0.0], [-19.603, 0.0, 0.0], [0.704, -2.591, 38.157]], "species": ["Mo", "Ir", "Mo", "Ir", "Ir", "Ir", "Ir", "Si", "Mo", "Ir", "Ir", "Ir", "Ir", "Mo", "Ir", "Ir", "Si", "Si", "Si", "Ge", "Ir", "Ir", "Ir", "Ge", "Ge", "Ge", "Ge", "Ir", "Ge", "Ir", "Si", "Ge", "Si", "Si", "Si", "Ge", "Ge", "Si", "Ge", "Si", "Si", "Si", "Ge", "Ge", "Si", "Ge", "Ge", "Ge", "Si", "Si", "Si", "Si", "Si", "Si", "Ge", "Ge", "Ge", "Ge", "Ge", "Si", "Si", "Si", "Si", "Si", "Ge", "Ge", "Ge", "Ge", "Ge", "Si", "Si", "Si", "Si", "Si", "Ge", "Ge", "Ge", "Ge", "Ge", "Si", "Si", "Si", "Si", "Si", "Ge", "Ge", "Ge", "Ge", "Ge", "Si", "Si", "Si", "Si", "Si", "Ge", "Ge", "Ge", "Ge", "Ge", "Si", "Si", "Si", "Si", "Si", "Ge", "Ge", "Ge", "Ge", "Ge", "Si", "Si", "Si", "Si", "Si", "Ge", "Ge", "Ge", "Ge", "Ge", "Ge", "Ge", "Si", "Ge", "Ge", "Ge", "Si", "Si", "Si", "Si", "Si", "Ge", "Si", "Si", "Ge", "Ge", "Si", "Si", "Ge", "Ge", "Ge", "Ge", "Ge", "Ge", "Si", "Ir", "Si", "Ge", "Si", "Si", "Ge", "Ir", "Ir", "Ir", "Ir", "Mo", "Ir", "Ir", "Ir", "Mo", "Ir", "Si", "Mo", "Ir", "Ir", "Ir", "Mo", "Mo", "Ir", "Ir", "Ir", "Ir", "Ir", "Ir", "Ir", "Ir", "Mo", "Ir", "Ir", "Ir", "Ir", "Mo", "Ir", "Ir", "Ir", "Ir", "Ir", "Ir", "Mo", "Mo", "Ir", "Ir", "Mo", "Mo", "Ir", "Ir", "Ir", "Ir", "Ir", "Ir", "Ir", "Ir", "Ir", "Ir", "Mo", "Mo", "Ir", "Ir", "Mo", "Mo", "Ir", "Ir", "Ir", "Ir", "Ir", "Ir", "Ir", "Ir", "Ir", "Ir", "Mo", "Mo", "Ir", "Ir", "Mo", "Mo", "Ir", "Ir", "Ir", "Ir"], "cartesian_positions_angstrom": [[-10.41, 2.319, -14.052], [-0.576, 2.201, -13.998], [-0.556, 5.015, -13.92], [-15.237, 0.832, -13.962], [-5.549, 0.816, -13.904], [-15.387, 3.555, -13.898], [-5.551, 3.608, -13.823], [-12.765, 0.931, -13.788], [-7.744, 5.012, -13.703], [-10.563, 5.114, -13.771], [-12.737, 3.478, -13.713], [-2.836, 0.816, -13.679], [-17.576, 5.063, -13.619], [-17.536, 2.161, -13.621], [-2.829, 3.577, -13.596], [-7.874, 2.251, -13.539], [-14.184, 4.912, -12.352], [-4.185, 4.988, -12.286], [-9.264, 0.901, -12.206], [-4.326, 2.141, -12.064], [-19.093, 3.721, -11.881], [-19.072, 0.925, -11.839], [-11.575, 1.393, -11.675], [-11.494, 3.801, -11.654], [-1.549, 2.539, -11.655], [-6.775, 3.204, -11.568], [-16.588, 3.697, -11.554], [-9.012, 4.229, -11.372], [-17.257, 1.476, -10.187], [-13.209, 5.018, -10.27], [-0.024, 5.062, -10.013], [-13.367, 1.936, -10.01], [-4.091, 5.501, -9.95], [-15.563, 5.231, -9.911], [-10.758, 5.441, -9.908], [-9.528, 2.124, -9.866], [-6.035, 1.436, -9.821], [-8.076, 5.618, -9.72], [-1.957, 1.066, -9.738], [-17.595, 2.586, -7.967], [-1.932, 2.668, -7.91], [-13.677, 2.873, -7.848], [-3.929, 4.082, -7.958], [-11.801, 4.378, -7.861], [-5.947, 2.794, -7.84], [-19.518, 4.017, -7.866], [-15.74, 4.087, -7.816], [-7.852, 4.282, -7.713], [-9.858, 2.978, -7.695], [-11.781, 0.078, -5.848], [-7.822, 0.085, -5.801], [-3.908, -0.051, -5.948], [0.01, -0.058, -5.927], [-15.684, -0.022, -5.898], [-13.741, 1.417, -5.899], [-9.81, 1.423, -5.871], [-5.839, 1.401, -5.881], [-1.951, 1.353, -5.893], [-17.643, 1.346, -5.904], [-9.802, 2.772, -3.921], [-5.881, 2.772, -3.921], [-1.96, 2.772, -3.921], [-17.643, 2.772, -3.921], [-13.722, 2.772, -3.921], [-11.762, 4.158, -3.921], [-7.841, 4.158, -3.921], [-3.921, 4.158, -3.921], [0.0, 4.158, -3.921], [-15.682, 4.158, -3.921], [-7.841, 0.0, -1.96], [-3.921, 0.0, -1.96], [0.0, 0.0, -1.96], [-15.682, 0.0, -1.96], [-11.762, 0.0, -1.96], [-9.802, 1.386, -1.96], [-5.881, 1.386, -1.96], [-1.96, 1.386, -1.96], [-17.643, 1.386, -1.96], [-13.722, 1.386, -1.96], [-5.881, 2.772, 0.0], [-1.96, 2.772, 0.0], [-17.643, 2.772, 0.0], [-13.722, 2.772, 0.0], [-9.802, 2.772, 0.0], [-7.841, 4.158, 0.0], [-3.921, 4.158, 0.0], [0.0, 4.158, 0.0], [-15.682, 4.158, 0.0], [-11.762, 4.158, 0.0], [-3.921, 0.0, 1.96], [0.0, 0.0, 1.96], [-15.682, 0.0, 1.96], [-11.762, 0.0, 1.96], [-7.841, 0.0, 1.96], [-5.881, 1.386, 1.96], [-1.96, 1.386, 1.96], [-17.643, 1.386, 1.96], [-13.722, 1.386, 1.96], [-9.802, 1.386, 1.96], [-1.96, 2.772, 3.921], [-17.643, 2.772, 3.921], [-13.722, 2.772, 3.921], [-9.802, 2.772, 3.921], [-5.881, 2.772, 3.921], [-3.921, 4.158, 3.921], [0.0, 4.158, 3.921], [-15.682, 4.158, 3.921], [-11.762, 4.158, 3.921], [-7.841, 4.158, 3.921], [0.004, 0.015, 5.873], [-15.681, -0.01, 5.899], [-11.778, 0.002, 5.882], [-7.855, 0.0, 5.876], [-3.914, -0.015, 5.899], [-1.966, 1.381, 5.876], [-17.634, 1.403, 5.923], [-13.727, 1.402, 5.924], [-9.816, 1.379, 5.86], [-5.878, 1.367, 5.86], [-7.867, 4.127, 7.808], [-0.036, 4.159, 7.81], [-5.896, 2.801, 7.771], [-15.667, 4.145, 7.873], [-11.753, 4.171, 7.848], [-3.917, 4.132, 7.873], [-9.819, 2.747, 7.816], [-1.959, 2.749, 7.846], [-17.679, 2.808, 7.91], [-13.686, 2.77, 7.936], [-15.661, 0.173, 9.683], [-5.884, 1.392, 9.658], [-7.827, 5.549, 9.725], [-11.733, 5.525, 9.828], [-9.798, 1.407, 9.796], [-1.96, 1.36, 9.795], [-3.932, 5.579, 9.8], [-19.606, 5.417, 9.829], [-17.73, 1.373, 9.84], [-13.638, 1.474, 9.991], [-11.233, 4.144, 11.782], [-18.951, 4.038, 11.783], [-7.63, 4.339, 11.816], [-15.933, 4.926, 11.845], [-6.17, 2.281, 11.845], [-9.338, 2.576, 11.867], [-2.146, 2.342, 11.999], [-3.986, 5.178, 12.17], [-18.407, 1.272, 12.246], [-13.656, 2.271, 12.377], [-9.946, 0.403, 13.104], [-5.518, 3.818, 13.56], [-15.142, 3.674, 13.664], [-15.113, 0.921, 13.676], [-0.449, 5.297, 13.643], [-0.403, 2.518, 13.663], [-5.488, 1.022, 13.664], [-2.762, 3.825, 13.816], [-12.465, 3.807, 13.941], [-17.427, 5.12, 13.936], [-2.759, 1.076, 13.906], [-10.386, 2.734, 13.969], [-7.76, 2.395, 13.998], [-12.314, 1.006, 14.032], [-7.765, 5.209, 14.068], [-17.353, 2.344, 14.094], [-14.054, 5.147, 15.674], [-4.344, 2.431, 15.657], [-14.067, 2.372, 15.739], [-4.313, 5.179, 15.689], [-18.976, 3.815, 15.743], [-18.999, 1.023, 15.745], [-9.252, 1.014, 15.799], [-9.234, 3.783, 15.809], [-1.684, 2.432, 16.059], [-6.594, 3.803, 16.091], [-1.691, 5.184, 16.027], [-11.478, 5.137, 16.19], [-16.349, 0.983, 16.128], [-6.586, 1.017, 16.126], [-16.324, 3.782, 16.131], [-11.54, 2.393, 16.226], [-13.011, 3.782, 17.915], [-3.214, 1.024, 17.812], [-17.915, 2.408, 17.85], [-8.104, 5.18, 17.898], [-13.011, 1.0, 17.907], [-3.208, 3.799, 17.83], [-17.899, 5.182, 17.872], [-8.121, 2.407, 17.85], [-0.578, 3.801, 18.19], [-10.37, 1.006, 18.253], [-15.273, 2.398, 18.21], [-5.461, 5.182, 18.208], [-0.582, 1.027, 18.182], [-10.362, 3.789, 18.27], [-15.269, 5.174, 18.222], [-5.473, 2.417, 18.206], [-16.81, 3.784, 19.968], [-6.999, 1.019, 19.992], [-2.114, 2.408, 19.952], [-11.908, 5.163, 20.008], [-16.81, 1.023, 19.97], [-7.0, 3.799, 19.998], [-2.105, 5.187, 19.95], [-11.913, 2.401, 19.978], [-4.362, 3.806, 20.324], [-14.184, 1.0, 20.336], [-19.077, 2.407, 20.297], [-9.263, 5.173, 20.344], [-4.366, 1.01, 20.318], [-14.182, 3.764, 20.338], [-19.068, 5.191, 20.312], [-9.268, 2.412, 20.354], [-1.003, 3.804, 22.035], [-10.791, 1.028, 22.074], [-5.878, 2.404, 22.064], [-15.729, 5.157, 22.069], [-0.999, 1.025, 22.074], [-10.831, 3.809, 22.166], [-5.898, 5.181, 22.119], [-15.697, 2.403, 22.128], [-8.189, 3.767, 22.486], [-17.962, 1.019, 22.461], [-3.242, 2.41, 22.452], [-13.136, 5.207, 22.384], [-8.163, 1.075, 22.489], [-17.98, 3.784, 22.429], [-3.276, 5.197, 22.466], [-13.076, 2.33, 22.425]]}, "structure_relaxed_in_r2scan": {"lattice_angstrom": [[0.0, 5.545, 0.0], [-19.603, 0.0, 0.0], [0.658, -2.593, 38.117]], "species": ["Mo", "Ir", "Mo", "Ir", "Ir", "Ir", "Ir", "Si", "Mo", "Ir", "Ir", "Ir", "Ir", "Mo", "Ir", "Ir", "Si", "Si", "Si", "Ge", "Ir", "Ir", "Ir", "Ge", "Ge", "Ge", "Ge", "Ir", "Ge", "Ir", "Si", "Ge", "Si", "Si", "Si", "Ge", "Ge", "Si", "Ge", "Si", "Si", "Si", "Ge", "Ge", "Si", "Ge", "Ge", "Ge", "Si", "Si", "Si", "Si", "Si", "Si", "Ge", "Ge", "Ge", "Ge", "Ge", "Si", "Si", "Si", "Si", "Si", "Ge", "Ge", "Ge", "Ge", "Ge", "Si", "Si", "Si", "Si", "Si", "Ge", "Ge", "Ge", "Ge", "Ge", "Si", "Si", "Si", "Si", "Si", "Ge", "Ge", "Ge", "Ge", "Ge", "Si", "Si", "Si", "Si", "Si", "Ge", "Ge", "Ge", "Ge", "Ge", "Si", "Si", "Si", "Si", "Si", "Ge", "Ge", "Ge", "Ge", "Ge", "Si", "Si", "Si", "Si", "Si", "Ge", "Ge", "Ge", "Ge", "Ge", "Ge", "Ge", "Si", "Ge", "Ge", "Ge", "Si", "Si", "Si", "Si", "Si", "Ge", "Si", "Si", "Ge", "Ge", "Si", "Si", "Ge", "Ge", "Ge", "Ge", "Ge", "Ge", "Si", "Ir", "Si", "Ge", "Si", "Si", "Ge", "Ir", "Ir", "Ir", "Ir", "Mo", "Ir", "Ir", "Ir", "Mo", "Ir", "Si", "Mo", "Ir", "Ir", "Ir", "Mo", "Mo", "Ir", "Ir", "Ir", "Ir", "Ir", "Ir", "Ir", "Ir", "Mo", "Ir", "Ir", "Ir", "Ir", "Mo", "Ir", "Ir", "Ir", "Ir", "Ir", "Ir", "Mo", "Mo", "Ir", "Ir", "Mo", "Mo", "Ir", "Ir", "Ir", "Ir", "Ir", "Ir", "Ir", "Ir", "Ir", "Ir", "Mo", "Mo", "Ir", "Ir", "Mo", "Mo", "Ir", "Ir", "Ir", "Ir", "Ir", "Ir", "Ir", "Ir", "Ir", "Ir", "Mo", "Mo", "Ir", "Ir", "Mo", "Mo", "Ir", "Ir", "Ir", "Ir"], "cartesian_positions_angstrom": [[-10.336, 2.308, -14.027], [-0.538, 2.183, -14.01], [-0.532, 5.003, -13.922], [-15.184, 0.831, -13.976], [-5.481, 0.808, -13.95], [-15.374, 3.53, -13.892], [-5.522, 3.621, -13.815], [-12.721, 0.928, -13.799], [-7.706, 5.033, -13.673], [-10.544, 5.134, -13.8], [-12.687, 3.462, -13.738], [-2.781, 0.8, -13.684], [-17.542, 5.054, -13.565], [-17.52, 2.139, -13.572], [-2.802, 3.582, -13.584], [-7.793, 2.224, -13.499], [-14.169, 4.9, -12.405], [-4.17, 5.022, -12.269], [-9.237, 0.903, -12.188], [-4.275, 2.125, -12.057], [-19.103, 3.696, -11.885], [-19.111, 0.919, -11.807], [-11.521, 1.391, -11.638], [-11.46, 3.807, -11.671], [-1.572, 2.535, -11.611], [-6.732, 3.171, -11.514], [-16.584, 3.765, -11.548], [-8.976, 4.216, -11.401], [-17.284, 1.511, -10.194], [-13.221, 5.028, -10.346], [-0.078, 5.049, -10.022], [-13.449, 2.071, -10.08], [-4.142, 5.52, -9.932], [-15.551, 5.28, -9.906], [-10.762, 5.393, -9.904], [-9.586, 2.138, -9.887], [-6.115, 1.385, -9.751], [-8.168, 5.602, -9.691], [-1.99, 1.054, -9.702], [-17.6, 2.607, -7.961], [-1.939, 2.666, -7.886], [-13.666, 2.8, -7.806], [-3.952, 4.069, -7.967], [-11.832, 4.364, -7.854], [-5.97, 2.778, -7.814], [-19.524, 4.04, -7.866], [-15.719, 4.085, -7.82], [-7.877, 4.266, -7.708], [-9.882, 2.968, -7.684], [-11.777, 0.073, -5.836], [-7.834, 0.077, -5.798], [-3.914, -0.052, -5.955], [0.007, -0.052, -5.918], [-15.688, -0.03, -5.891], [-13.743, 1.399, -5.864], [-9.818, 1.417, -5.865], [-5.853, 1.39, -5.866], [-1.958, 1.352, -5.881], [-17.644, 1.344, -5.909], [-9.802, 2.772, -3.921], [-5.881, 2.772, -3.921], [-1.96, 2.772, -3.921], [-17.643, 2.772, -3.921], [-13.722, 2.772, -3.921], [-11.762, 4.158, -3.921], [-7.841, 4.158, -3.921], [-3.921, 4.158, -3.921], [0.0, 4.158, -3.921], [-15.682, 4.158, -3.921], [-7.841, 0.0, -1.96], [-3.921, 0.0, -1.96], [0.0, 0.0, -1.96], [-15.682, 0.0, -1.96], [-11.762, 0.0, -1.96], [-9.802, 1.386, -1.96], [-5.881, 1.386, -1.96], [-1.96, 1.386, -1.96], [-17.643, 1.386, -1.96], [-13.722, 1.386, -1.96], [-5.881, 2.772, 0.0], [-1.96, 2.772, 0.0], [-17.643, 2.772, 0.0], [-13.722, 2.772, 0.0], [-9.802, 2.772, 0.0], [-7.841, 4.158, 0.0], [-3.921, 4.158, 0.0], [0.0, 4.158, 0.0], [-15.682, 4.158, 0.0], [-11.762, 4.158, 0.0], [-3.921, 0.0, 1.96], [0.0, 0.0, 1.96], [-15.682, 0.0, 1.96], [-11.762, 0.0, 1.96], [-7.841, 0.0, 1.96], [-5.881, 1.386, 1.96], [-1.96, 1.386, 1.96], [-17.643, 1.386, 1.96], [-13.722, 1.386, 1.96], [-9.802, 1.386, 1.96], [-1.96, 2.772, 3.921], [-17.643, 2.772, 3.921], [-13.722, 2.772, 3.921], [-9.802, 2.772, 3.921], [-5.881, 2.772, 3.921], [-3.921, 4.158, 3.921], [0.0, 4.158, 3.921], [-15.682, 4.158, 3.921], [-11.762, 4.158, 3.921], [-7.841, 4.158, 3.921], [0.002, 0.025, 5.865], [-15.68, -0.002, 5.889], [-11.774, -0.0, 5.878], [-7.853, 0.003, 5.871], [-3.918, -0.014, 5.897], [-1.972, 1.382, 5.874], [-17.632, 1.409, 5.922], [-13.727, 1.4, 5.92], [-9.816, 1.377, 5.847], [-5.878, 1.367, 5.859], [-7.867, 4.123, 7.8], [-0.04, 4.169, 7.795], [-5.898, 2.793, 7.771], [-15.662, 4.162, 7.861], [-11.756, 4.174, 7.847], [-3.926, 4.135, 7.874], [-9.819, 2.744, 7.792], [-1.962, 2.764, 7.828], [-17.675, 2.83, 7.893], [-13.691, 2.782, 7.915], [-15.658, 0.189, 9.666], [-5.906, 1.384, 9.667], [-7.852, 5.533, 9.717], [-11.755, 5.536, 9.821], [-9.822, 1.411, 9.767], [-1.978, 1.384, 9.783], [-3.94, 5.584, 9.803], [-19.598, 5.472, 9.776], [-17.713, 1.412, 9.841], [-13.64, 1.506, 9.985], [-11.246, 4.164, 11.768], [-19.059, 4.101, 11.737], [-7.662, 4.333, 11.84], [-15.936, 4.894, 11.816], [-6.208, 2.273, 11.85], [-9.384, 2.588, 11.821], [-2.105, 2.349, 11.988], [-3.982, 5.167, 12.177], [-18.309, 1.352, 12.214], [-13.661, 2.254, 12.384], [-9.888, 0.424, 13.016], [-5.528, 3.812, 13.564], [-15.145, 3.69, 13.666], [-15.126, 0.908, 13.667], [-0.438, 5.309, 13.675], [-0.371, 2.52, 13.587], [-5.488, 1.034, 13.666], [-2.781, 3.789, 13.847], [-12.458, 3.768, 13.949], [-17.44, 5.134, 13.888], [-2.771, 1.074, 13.888], [-10.34, 2.744, 13.958], [-7.768, 2.394, 13.99], [-12.31, 0.994, 14.038], [-7.756, 5.207, 14.089], [-17.351, 2.342, 14.135], [-14.033, 5.14, 15.649], [-4.319, 2.421, 15.616], [-14.065, 2.36, 15.714], [-4.318, 5.176, 15.669], [-18.965, 3.82, 15.731], [-18.984, 1.017, 15.754], [-9.248, 1.024, 15.794], [-9.234, 3.776, 15.82], [-1.668, 2.429, 16.064], [-6.59, 3.809, 16.116], [-1.687, 5.182, 16.007], [-11.47, 5.143, 16.192], [-16.343, 0.968, 16.154], [-6.568, 1.02, 16.151], [-16.313, 3.791, 16.138], [-11.532, 2.391, 16.198], [-12.998, 3.779, 17.887], [-3.201, 1.018, 17.785], [-17.919, 2.406, 17.846], [-8.11, 5.182, 17.887], [-13.001, 1.0, 17.882], [-3.203, 3.802, 17.81], [-17.897, 5.171, 17.838], [-8.102, 2.401, 17.824], [-0.571, 3.797, 18.184], [-10.352, 1.012, 18.261], [-15.255, 2.391, 18.196], [-5.446, 5.182, 18.196], [-0.574, 1.017, 18.181], [-10.347, 3.787, 18.278], [-15.248, 5.163, 18.227], [-5.446, 2.417, 18.21], [-16.81, 3.772, 19.944], [-6.979, 1.024, 19.957], [-2.115, 2.403, 19.918], [-11.91, 5.16, 19.976], [-16.808, 1.027, 19.933], [-7.0, 3.794, 19.954], [-2.095, 5.177, 19.915], [-11.906, 2.391, 19.959], [-4.361, 3.804, 20.298], [-14.191, 0.989, 20.327], [-19.071, 2.394, 20.281], [-9.245, 5.182, 20.344], [-4.348, 1.002, 20.29], [-14.182, 3.756, 20.325], [-19.04, 5.187, 20.285], [-9.246, 2.414, 20.348], [-0.995, 3.794, 21.972], [-10.785, 1.032, 22.044], [-5.862, 2.402, 22.016], [-15.738, 5.148, 22.034], [-1.003, 1.018, 22.014], [-10.823, 3.817, 22.111], [-5.889, 5.182, 22.082], [-15.697, 2.38, 22.126], [-8.16, 3.768, 22.438], [-17.976, 1.005, 22.426], [-3.236, 2.395, 22.431], [-13.137, 5.208, 22.352], [-8.136, 1.058, 22.477], [-17.972, 3.771, 22.418], [-3.265, 5.181, 22.437], [-13.042, 2.34, 22.4]]}}, {"contact_face": "(0001)", "contact_strains_percent": [2.9, 0.8], "area_angstrom2": 108.7, "formula": "Ge65Ir98Mo32Si66", "electron_barrier_eV": 0.44, "hole_barrier_eV": 0.59, "interface_energy_J_per_m2": 1.14, "rough_electron_barriers_at_the_semiconductors_upper_and_lower_faces_from_the_field_in_its_middle_eV": [0.33, 0.56], "k_mesh": [6, 2, 1], "largest_force_eV_per_angstrom": 0.099, "relaxation_settled": true, "thickest_mixed_layer_angstrom": 0.6, "contact_atoms": 130, "contact_atoms_over_3.6_angstrom_from_the_semiconductors": 96, "structure_from_the_learned_potential": {"lattice_angstrom": [[0.0, 5.545, 0.0], [-19.603, 0.0, 0.0], [0.399, -2.398, 43.096]], "species": ["Mo", "Mo", "Mo", "Mo", "Ir", "Ir", "Ir", "Ir", "Ir", "Ir", "Ir", "Ir", "Ir", "Ir", "Ir", "Ir", "Mo", "Mo", "Mo", "Ir", "Ir", "Mo", "Ir", "Ir", "Ir", "Ir", "Ir", "Ir", "Ir", "Ir", "Ir", "Ir", "Si", "Si", "Si", "Si", "Si", "Si", "Ge", "Ge", "Ge", "Ge", "Ge", "Ir", "Ge", "Si", "Si", "Ge", "Si", "Ge", "Ge", "Si", "Ge", "Si", "Si", "Si", "Si", "Ge", "Ge", "Ge", "Si", "Ge", "Ge", "Si", "Si", "Si", "Si", "Si", "Si", "Ge", "Ge", "Ge", "Ge", "Ge", "Si", "Si", "Si", "Si", "Si", "Ge", "Ge", "Ge", "Ge", "Ge", "Si", "Si", "Si", "Si", "Si", "Ge", "Ge", "Ge", "Ge", "Ge", "Si", "Si", "Si", "Si", "Si", "Ge", "Ge", "Ge", "Ge", "Ge", "Si", "Si", "Si", "Si", "Si", "Ge", "Ge", "Ge", "Ge", "Ge", "Si", "Si", "Si", "Si", "Si", "Ge", "Ge", "Ge", "Ge", "Ge", "Si", "Si", "Si", "Si", "Si", "Ge", "Ge", "Ge", "Ge", "Ge", "Ge", "Ge", "Ge", "Si", "Si", "Ge", "Ge", "Si", "Si", "Si", "Ge", "Si", "Si", "Si", "Ge", "Si", "Ge", "Ge", "Si", "Ge", "Ir", "Ge", "Ge", "Ge", "Ge", "Si", "Ge", "Si", "Si", "Si", "Si", "Ir", "Ir", "Ir", "Ir", "Ir", "Ir", "Ir", "Ir", "Ir", "Mo", "Ir", "Ir", "Mo", "Ir", "Mo", "Mo", "Ir", "Ir", "Ir", "Ir", "Ir", "Ir", "Ir", "Ir", "Ir", "Ir", "Ir", "Ir", "Mo", "Mo", "Mo", "Mo", "Mo", "Mo", "Mo", "Mo", "Ir", "Ir", "Ir", "Ir", "Ir", "Ir", "Ir", "Ir", "Ir", "Ir", "Ir", "Ir", "Ir", "Ir", "Ir", "Ir", "Mo", "Mo", "Mo", "Mo", "Ir", "Ir", "Ir", "Ir", "Ir", "Ir", "Ir", "Ir", "Mo", "Mo", "Mo", "Mo", "Ir", "Ir", "Ir", "Ir", "Ir", "Ir", "Ir", "Ir", "Ir", "Ir", "Ir", "Ir", "Ir", "Ir", "Ir", "Ir", "Mo", "Mo", "Mo", "Mo", "Ir", "Ir", "Ir", "Ir", "Ir", "Ir", "Ir", "Ir"], "cartesian_positions_angstrom": [[-16.977, 2.567, -16.119], [-2.271, 5.374, -16.098], [-12.047, 5.36, -16.154], [-7.155, 2.578, -16.102], [-12.008, 2.594, -16.17], [-14.535, 3.995, -16.15], [-9.625, 3.978, -16.142], [-9.621, 1.229, -16.137], [-14.531, 1.178, -16.13], [-7.133, 5.374, -16.095], [-2.247, 2.599, -16.078], [-19.394, 3.99, -16.068], [-19.402, 1.244, -16.07], [-4.725, 1.21, -16.063], [-4.727, 3.976, -16.055], [-16.928, 5.349, -16.054], [-13.674, 2.605, -14.184], [-8.813, 5.375, -14.041], [-18.616, 5.421, -13.989], [-3.834, 5.377, -13.929], [-1.416, 4.031, -13.938], [-3.873, 2.57, -13.936], [-1.41, 1.204, -13.909], [-8.822, 2.643, -13.937], [-11.288, 3.982, -13.929], [-11.304, 1.259, -13.916], [-13.673, 5.361, -13.907], [-6.334, 3.928, -13.877], [-16.108, 3.875, -13.88], [-18.586, 2.58, -13.812], [-6.296, 1.176, -13.796], [-16.126, 1.128, -13.772], [-9.675, 1.336, -12.196], [-7.221, 5.238, -12.132], [-12.796, 1.14, -12.11], [-17.086, 2.358, -12.008], [-5.686, 2.548, -11.999], [-1.873, 2.494, -11.982], [-19.535, 4.157, -11.898], [-9.657, 4.053, -11.924], [-15.521, 5.075, -11.879], [-3.693, 4.208, -11.808], [-12.613, 4.092, -11.798], [-14.62, 2.63, -11.768], [-1.916, 1.341, -9.858], [-11.96, 5.582, -9.879], [-19.572, 5.487, -9.861], [-17.682, 1.422, -9.819], [-7.696, 5.53, -9.832], [-9.803, 1.168, -9.819], [-5.825, 1.498, -9.785], [-3.905, 5.545, -9.808], [-13.894, 1.539, -9.628], [-15.739, 0.078, -9.577], [-9.805, 2.777, -7.985], [-1.938, 2.749, -7.89], [-17.69, 2.755, -7.839], [-11.771, 4.184, -7.887], [-7.787, 4.111, -7.898], [-0.006, 4.164, -7.855], [-5.808, 2.788, -7.802], [-3.871, 4.172, -7.834], [-15.733, 4.111, -7.755], [-13.724, 2.845, -7.698], [-11.725, 0.006, -5.9], [-7.852, -0.012, -5.924], [-3.898, 0.006, -5.874], [-0.017, -0.008, -5.884], [-15.708, 0.012, -5.855], [-13.711, 1.355, -5.842], [-9.789, 1.432, -5.944], [-5.872, 1.364, -5.876], [-1.952, 1.402, -5.892], [-17.669, 1.381, -5.874], [-9.802, 2.772, -3.921], [-5.881, 2.772, -3.921], [-1.96, 2.772, -3.921], [-17.643, 2.772, -3.921], [-13.722, 2.772, -3.921], [-11.762, 4.158, -3.921], [-7.841, 4.158, -3.921], [-3.921, 4.158, -3.921], [0.0, 4.158, -3.921], [-15.682, 4.158, -3.921], [-7.841, 0.0, -1.96], [-3.921, 0.0, -1.96], [0.0, 0.0, -1.96], [-15.682, 0.0, -1.96], [-11.762, 0.0, -1.96], [-9.802, 1.386, -1.96], [-5.881, 1.386, -1.96], [-1.96, 1.386, -1.96], [-17.643, 1.386, -1.96], [-13.722, 1.386, -1.96], [-5.881, 2.772, 0.0], [-1.96, 2.772, 0.0], [-17.643, 2.772, 0.0], [-13.722, 2.772, 0.0], [-9.802, 2.772, 0.0], [-7.841, 4.158, 0.0], [-3.921, 4.158, 0.0], [0.0, 4.158, 0.0], [-15.682, 4.158, 0.0], [-11.762, 4.158, 0.0], [-3.921, 0.0, 1.96], [0.0, 0.0, 1.96], [-15.682, 0.0, 1.96], [-11.762, 0.0, 1.96], [-7.841, 0.0, 1.96], [-5.881, 1.386, 1.96], [-1.96, 1.386, 1.96], [-17.643, 1.386, 1.96], [-13.722, 1.386, 1.96], [-9.802, 1.386, 1.96], [-1.96, 2.772, 3.921], [-17.643, 2.772, 3.921], [-13.722, 2.772, 3.921], [-9.802, 2.772, 3.921], [-5.881, 2.772, 3.921], [-3.921, 4.158, 3.921], [0.0, 4.158, 3.921], [-15.682, 4.158, 3.921], [-11.762, 4.158, 3.921], [-7.841, 4.158, 3.921], [0.007, 0.015, 5.879], [-15.669, 0.046, 5.87], [-11.769, -0.008, 5.888], [-7.854, -0.048, 5.9], [-3.939, 0.01, 5.868], [-1.956, 1.383, 5.872], [-17.638, 1.415, 5.9], [-13.711, 1.421, 5.915], [-9.802, 1.353, 5.881], [-5.911, 1.364, 5.881], [-3.963, 4.084, 7.757], [-11.724, 4.123, 7.834], [-7.882, 4.06, 7.846], [-1.973, 2.821, 7.792], [-17.612, 2.867, 7.832], [-19.596, 4.195, 7.857], [-15.669, 4.241, 7.845], [-13.721, 2.821, 7.897], [-5.897, 2.698, 7.875], [-9.826, 2.671, 7.884], [-2.071, 1.386, 9.658], [-19.594, 0.225, 9.675], [-3.853, 5.365, 9.73], [-7.864, 5.475, 9.761], [-5.839, 1.199, 9.76], [-11.77, 5.46, 9.815], [-13.704, 1.374, 9.808], [-17.68, 1.669, 9.864], [-15.693, 5.491, 9.903], [-9.812, 1.384, 9.935], [-15.76, 1.564, 11.617], [-15.307, 4.032, 11.766], [-12.376, 4.307, 11.854], [-3.147, 4.37, 11.878], [-7.584, 4.538, 11.933], [-2.693, 1.862, 11.955], [-0.013, 5.466, 11.983], [-9.857, 2.726, 12.045], [-12.775, 1.642, 12.084], [-18.061, 2.655, 12.103], [-5.958, 1.586, 12.106], [-1.871, 0.235, 13.59], [-6.733, 3.048, 13.761], [-4.281, 1.636, 13.775], [-9.234, 4.349, 13.793], [-11.679, 0.226, 13.78], [-18.956, 4.247, 13.88], [-19.018, 1.503, 13.852], [-16.519, 2.992, 13.874], [-14.079, 4.354, 13.884], [-16.536, 0.24, 13.926], [-14.167, 1.591, 13.914], [-9.181, 1.556, 13.92], [-11.616, 2.975, 13.944], [-4.322, 4.413, 13.965], [-1.884, 3.024, 13.998], [-6.787, 0.213, 14.033], [-1.064, 1.568, 16.028], [-18.209, 0.161, 16.042], [-10.829, 4.376, 16.032], [-1.026, 4.396, 16.044], [-15.733, 4.348, 16.047], [-3.494, 2.945, 16.049], [-10.837, 1.556, 16.043], [-5.921, 1.629, 16.051], [-13.294, 2.972, 16.053], [-15.781, 1.562, 16.081], [-5.963, 4.338, 16.084], [-8.414, 0.16, 16.083], [-8.389, 2.964, 16.052], [-13.272, 0.195, 16.058], [-3.485, 0.21, 16.072], [-18.175, 2.931, 16.119], [-11.65, 2.968, 18.239], [-6.747, 0.205, 18.253], [-1.845, 2.975, 18.254], [-16.559, 0.182, 18.27], [-9.212, 4.336, 18.247], [-4.302, 1.579, 18.249], [-19.008, 4.342, 18.252], [-14.11, 1.576, 18.237], [-9.205, 1.58, 18.237], [-4.297, 4.359, 18.248], [-19.018, 1.564, 18.247], [-14.108, 4.356, 18.237], [-6.771, 2.963, 18.249], [-1.862, 0.198, 18.243], [-16.564, 2.97, 18.256], [-11.664, 0.195, 18.238], [-10.839, 4.354, 20.419], [-5.932, 1.582, 20.435], [-1.039, 4.355, 20.441], [-15.743, 1.578, 20.431], [-8.388, 2.964, 20.434], [-3.489, 0.195, 20.447], [-18.199, 2.961, 20.446], [-13.295, 0.194, 20.424], [-10.836, 1.579, 20.418], [-5.933, 4.352, 20.43], [-1.041, 1.582, 20.438], [-15.74, 4.349, 20.436], [-13.292, 2.966, 20.418], [-8.384, 0.193, 20.422], [-3.484, 2.968, 20.434], [-18.198, 0.191, 20.442], [-11.657, 2.966, 22.585], [-6.749, 0.194, 22.612], [-1.857, 2.968, 22.633], [-16.562, 0.191, 22.612], [-9.2, 4.354, 22.605], [-4.304, 1.583, 22.63], [-19.012, 4.354, 22.632], [-14.114, 1.578, 22.609], [-9.2, 1.578, 22.604], [-4.305, 4.351, 22.628], [-19.014, 1.58, 22.632], [-14.112, 4.348, 22.61], [-6.753, 2.967, 22.619], [-1.862, 0.198, 22.633], [-16.571, 2.964, 22.621], [-11.665, 0.194, 22.598], [-10.838, 4.346, 24.767], [-5.936, 1.575, 24.817], [-1.041, 4.357, 24.822], [-15.764, 1.569, 24.799], [-8.382, 2.972, 24.79], [-3.491, 0.198, 24.818], [-18.193, 2.971, 24.811], [-13.289, 0.191, 24.77], [-10.838, 1.592, 24.763], [-5.934, 4.354, 24.811], [-1.041, 1.584, 24.822], [-15.757, 4.348, 24.807], [-13.286, 2.964, 24.781], [-8.373, 0.2, 24.787], [-3.496, 2.969, 24.823], [-18.191, 0.201, 24.822]]}, "structure_relaxed_in_r2scan": {"lattice_angstrom": [[0.0, 5.545, 0.0], [-19.603, 0.0, 0.0], [0.328, -2.423, 42.962]], "species": ["Mo", "Mo", "Mo", "Mo", "Ir", "Ir", "Ir", "Ir", "Ir", "Ir", "Ir", "Ir", "Ir", "Ir", "Ir", "Ir", "Mo", "Mo", "Mo", "Ir", "Ir", "Mo", "Ir", "Ir", "Ir", "Ir", "Ir", "Ir", "Ir", "Ir", "Ir", "Ir", "Si", "Si", "Si", "Si", "Si", "Si", "Ge", "Ge", "Ge", "Ge", "Ge", "Ir", "Ge", "Si", "Si", "Ge", "Si", "Ge", "Ge", "Si", "Ge", "Si", "Si", "Si", "Si", "Ge", "Ge", "Ge", "Si", "Ge", "Ge", "Si", "Si", "Si", "Si", "Si", "Si", "Ge", "Ge", "Ge", "Ge", "Ge", "Si", "Si", "Si", "Si", "Si", "Ge", "Ge", "Ge", "Ge", "Ge", "Si", "Si", "Si", "Si", "Si", "Ge", "Ge", "Ge", "Ge", "Ge", "Si", "Si", "Si", "Si", "Si", "Ge", "Ge", "Ge", "Ge", "Ge", "Si", "Si", "Si", "Si", "Si", "Ge", "Ge", "Ge", "Ge", "Ge", "Si", "Si", "Si", "Si", "Si", "Ge", "Ge", "Ge", "Ge", "Ge", "Si", "Si", "Si", "Si", "Si", "Ge", "Ge", "Ge", "Ge", "Ge", "Ge", "Ge", "Ge", "Si", "Si", "Ge", "Ge", "Si", "Si", "Si", "Ge", "Si", "Si", "Si", "Ge", "Si", "Ge", "Ge", "Si", "Ge", "Ir", "Ge", "Ge", "Ge", "Ge", "Si", "Ge", "Si", "Si", "Si", "Si", "Ir", "Ir", "Ir", "Ir", "Ir", "Ir", "Ir", "Ir", "Ir", "Mo", "Ir", "Ir", "Mo", "Ir", "Mo", "Mo", "Ir", "Ir", "Ir", "Ir", "Ir", "Ir", "Ir", "Ir", "Ir", "Ir", "Ir", "Ir", "Mo", "Mo", "Mo", "Mo", "Mo", "Mo", "Mo", "Mo", "Ir", "Ir", "Ir", "Ir", "Ir", "Ir", "Ir", "Ir", "Ir", "Ir", "Ir", "Ir", "Ir", "Ir", "Ir", "Ir", "Mo", "Mo", "Mo", "Mo", "Ir", "Ir", "Ir", "Ir", "Ir", "Ir", "Ir", "Ir", "Mo", "Mo", "Mo", "Mo", "Ir", "Ir", "Ir", "Ir", "Ir", "Ir", "Ir", "Ir", "Ir", "Ir", "Ir", "Ir", "Ir", "Ir", "Ir", "Ir", "Mo", "Mo", "Mo", "Mo", "Ir", "Ir", "Ir", "Ir", "Ir", "Ir", "Ir", "Ir"], "cartesian_positions_angstrom": [[-16.926, 2.592, -16.055], [-2.201, 5.399, -16.032], [-12.032, 5.394, -16.135], [-7.121, 2.586, -16.03], [-11.948, 2.633, -16.178], [-14.449, 4.028, -16.166], [-9.575, 4.021, -16.115], [-9.567, 1.265, -16.142], [-14.471, 1.226, -16.125], [-7.095, 5.39, -16.063], [-2.193, 2.617, -16.049], [-19.323, 4.028, -16.074], [-19.329, 1.26, -16.035], [-4.641, 1.238, -16.011], [-4.672, 4.004, -16.025], [-16.869, 5.398, -16.075], [-13.627, 2.636, -14.168], [-8.794, 5.426, -13.987], [-18.526, 5.433, -13.976], [-3.763, 5.356, -13.894], [-1.328, 4.044, -13.94], [-3.839, 2.594, -13.889], [-1.365, 1.243, -13.896], [-8.848, 2.692, -13.926], [-11.255, 4.04, -13.96], [-11.29, 1.28, -13.974], [-13.624, 5.416, -13.861], [-6.316, 3.931, -13.864], [-16.024, 3.934, -13.964], [-18.497, 2.616, -13.741], [-6.201, 1.169, -13.759], [-16.118, 1.148, -13.726], [-9.734, 1.396, -12.18], [-7.192, 5.239, -12.129], [-12.712, 1.241, -12.086], [-17.073, 2.297, -11.883], [-5.666, 2.594, -11.973], [-1.777, 2.521, -11.95], [-19.464, 4.258, -11.907], [-9.659, 4.069, -11.85], [-15.542, 5.004, -11.83], [-3.622, 4.14, -11.744], [-12.622, 4.115, -11.822], [-14.679, 2.65, -11.782], [-1.919, 1.344, -9.849], [-12.058, 5.644, -9.897], [-19.614, 5.439, -9.783], [-17.77, 1.386, -9.772], [-7.725, 5.544, -9.837], [-9.856, 1.172, -9.819], [-5.852, 1.512, -9.787], [-3.922, 5.555, -9.809], [-14.0, 1.573, -9.627], [-15.806, 0.075, -9.545], [-9.821, 2.786, -7.98], [-1.97, 2.734, -7.861], [-17.704, 2.733, -7.799], [-11.801, 4.198, -7.914], [-7.798, 4.12, -7.899], [-0.029, 4.119, -7.803], [-5.818, 2.8, -7.794], [-3.887, 4.189, -7.83], [-15.755, 4.103, -7.746], [-13.748, 2.837, -7.686], [-11.74, -0.001, -5.908], [-7.86, -0.006, -5.924], [-3.912, 0.006, -5.864], [-0.031, -0.009, -5.869], [-15.718, 0.01, -5.851], [-13.723, 1.354, -5.837], [-9.804, 1.429, -5.944], [-5.882, 1.367, -5.876], [-1.973, 1.391, -5.874], [-17.68, 1.365, -5.852], [-9.802, 2.772, -3.921], [-5.881, 2.772, -3.921], [-1.96, 2.772, -3.921], [-17.643, 2.772, -3.921], [-13.722, 2.772, -3.921], [-11.762, 4.158, -3.921], [-7.841, 4.158, -3.921], [-3.921, 4.158, -3.921], [0.0, 4.158, -3.921], [-15.682, 4.158, -3.921], [-7.841, 0.0, -1.96], [-3.921, 0.0, -1.96], [0.0, 0.0, -1.96], [-15.682, 0.0, -1.96], [-11.762, 0.0, -1.96], [-9.802, 1.386, -1.96], [-5.881, 1.386, -1.96], [-1.96, 1.386, -1.96], [-17.643, 1.386, -1.96], [-13.722, 1.386, -1.96], [-5.881, 2.772, 0.0], [-1.96, 2.772, 0.0], [-17.643, 2.772, 0.0], [-13.722, 2.772, 0.0], [-9.802, 2.772, 0.0], [-7.841, 4.158, 0.0], [-3.921, 4.158, 0.0], [0.0, 4.158, 0.0], [-15.682, 4.158, 0.0], [-11.762, 4.158, 0.0], [-3.921, 0.0, 1.96], [0.0, 0.0, 1.96], [-15.682, 0.0, 1.96], [-11.762, 0.0, 1.96], [-7.841, 0.0, 1.96], [-5.881, 1.386, 1.96], [-1.96, 1.386, 1.96], [-17.643, 1.386, 1.96], [-13.722, 1.386, 1.96], [-9.802, 1.386, 1.96], [-1.96, 2.772, 3.921], [-17.643, 2.772, 3.921], [-13.722, 2.772, 3.921], [-9.802, 2.772, 3.921], [-5.881, 2.772, 3.921], [-3.921, 4.158, 3.921], [0.0, 4.158, 3.921], [-15.682, 4.158, 3.921], [-11.762, 4.158, 3.921], [-7.841, 4.158, 3.921], [0.016, 0.02, 5.881], [-15.662, 0.038, 5.864], [-11.745, -0.022, 5.883], [-7.835, -0.051, 5.892], [-3.92, 0.02, 5.869], [-1.937, 1.399, 5.884], [-17.633, 1.416, 5.915], [-13.697, 1.392, 5.896], [-9.781, 1.344, 5.87], [-5.896, 1.365, 5.877], [-3.947, 4.11, 7.763], [-11.702, 4.073, 7.802], [-7.862, 4.072, 7.843], [-1.952, 2.854, 7.799], [-17.611, 2.859, 7.866], [-19.572, 4.231, 7.876], [-15.669, 4.213, 7.817], [-13.706, 2.782, 7.869], [-5.878, 2.716, 7.854], [-9.785, 2.642, 7.876], [-2.059, 1.424, 9.674], [-19.547, 0.307, 9.681], [-3.836, 5.413, 9.72], [-7.791, 5.485, 9.76], [-5.808, 1.26, 9.777], [-11.673, 5.395, 9.767], [-13.571, 1.313, 9.78], [-17.673, 1.817, 10.007], [-15.404, 5.311, 9.906], [-9.763, 1.346, 9.939], [-15.775, 1.354, 11.547], [-15.138, 3.805, 11.708], [-12.298, 4.257, 11.797], [-3.18, 4.431, 11.878], [-7.739, 4.325, 11.852], [-2.693, 1.919, 11.944], [-0.059, 5.483, 11.984], [-9.656, 2.759, 11.97], [-12.852, 1.698, 12.076], [-18.247, 2.832, 12.114], [-5.92, 1.653, 12.109], [-1.905, 0.293, 13.584], [-6.728, 3.083, 13.793], [-4.247, 1.693, 13.764], [-9.156, 4.37, 13.944], [-11.747, 0.235, 13.734], [-18.978, 4.3, 13.897], [-19.046, 1.527, 13.835], [-16.551, 2.987, 13.758], [-14.16, 4.381, 13.89], [-16.534, 0.229, 13.894], [-14.24, 1.552, 13.883], [-9.182, 1.608, 13.945], [-11.467, 2.989, 13.811], [-4.334, 4.444, 13.978], [-1.919, 3.071, 14.0], [-6.822, 0.21, 13.887], [-1.133, 1.59, 16.004], [-18.226, 0.17, 16.044], [-10.889, 4.38, 15.988], [-1.062, 4.394, 16.066], [-15.786, 4.343, 16.024], [-3.54, 2.977, 16.047], [-10.885, 1.579, 16.0], [-5.958, 1.612, 16.029], [-13.309, 2.968, 16.005], [-15.857, 1.545, 16.059], [-5.992, 4.381, 16.066], [-8.415, 0.206, 16.077], [-8.374, 2.972, 16.037], [-13.292, 0.205, 15.999], [-3.5, 0.241, 16.055], [-18.206, 2.937, 16.079], [-11.668, 2.974, 18.161], [-6.772, 0.217, 18.206], [-1.877, 2.984, 18.216], [-16.584, 0.187, 18.216], [-9.224, 4.354, 18.209], [-4.312, 1.598, 18.233], [-19.017, 4.351, 18.231], [-14.132, 1.585, 18.177], [-9.22, 1.598, 18.208], [-4.313, 4.383, 18.234], [-19.042, 1.58, 18.213], [-14.124, 4.357, 18.171], [-6.758, 2.988, 18.231], [-1.873, 0.214, 18.234], [-16.584, 2.979, 18.216], [-11.684, 0.208, 18.194], [-10.866, 4.36, 20.346], [-5.961, 1.593, 20.386], [-1.066, 4.366, 20.391], [-15.777, 1.583, 20.363], [-8.4, 2.975, 20.37], [-3.511, 0.209, 20.4], [-18.218, 2.966, 20.39], [-13.315, 0.201, 20.34], [-10.86, 1.59, 20.354], [-5.961, 4.363, 20.394], [-1.073, 1.596, 20.389], [-15.765, 4.356, 20.372], [-13.332, 2.976, 20.336], [-8.425, 0.202, 20.364], [-3.525, 2.98, 20.397], [-18.234, 0.198, 20.386], [-11.688, 2.976, 22.49], [-6.774, 0.204, 22.557], [-1.884, 2.975, 22.57], [-16.592, 0.198, 22.531], [-9.214, 4.36, 22.522], [-4.323, 1.588, 22.569], [-19.034, 4.36, 22.56], [-14.131, 1.589, 22.509], [-9.207, 1.588, 22.517], [-4.32, 4.36, 22.567], [-19.034, 1.588, 22.557], [-14.126, 4.359, 22.514], [-6.752, 2.966, 22.558], [-1.868, 0.201, 22.561], [-16.576, 2.969, 22.537], [-11.671, 0.199, 22.502], [-10.87, 4.348, 24.645], [-5.954, 1.581, 24.736], [-1.065, 4.361, 24.729], [-15.79, 1.574, 24.692], [-8.397, 2.976, 24.704], [-3.514, 0.195, 24.764], [-18.218, 2.976, 24.726], [-13.311, 0.201, 24.668], [-10.863, 1.613, 24.633], [-5.957, 4.359, 24.723], [-1.081, 1.582, 24.73], [-15.793, 4.367, 24.694], [-13.312, 2.972, 24.655], [-8.405, 0.215, 24.675], [-3.519, 2.972, 24.74], [-18.22, 0.198, 24.722]]}}], "notes_on_the_results": {"notes": ["the chemical potentials given are in the middle of the range that the two crystals allow; the search could add or remove atoms at those, as if from a reservoir, and the interface energy includes what that gained; had the two crystals been their only source, with pure elements left over, the same cells would give about 1.1 J/m², or less if those elements reacted in turn", "in 1 of its 2 cells the two crystals have mixed, so the interface isn't abrupt: the barrier there is that of the mixed layer found, and not of the contact's own crystal and face, and the interface energy includes the heat of that reaction, as far as this thin cell and short search let it go"]}, "run_times": ["structure search with the learned potential PET-MAD, 2 runs (229 to 261 atoms): 1,114 to 1,259 s each on 16 vCPUs (AMD EPYC).", "r²SCAN relaxation in our DFT code, 2 runs (229 to 261 atoms): 622 to 920 s each on 60 vCPUs (AMD EPYC).", "r²SCAN single point in our DFT code (229 atoms): 718 s on 60 vCPUs (AMD EPYC).", "r²SCAN single point in our DFT code (261 atoms): 402 s on 60 vCPUs (AMD EPYC)."]}